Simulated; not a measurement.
{"formula": "Mg3Sb2", "space_group": "R-3c", "property": "relaxed structure and formation energy", "method": {"name": "r²SCAN+rVV10", "program": "dft"}, "notes": ["A learned potential took the relaxation's first steps, and DFT finished it. No distortion of lower symmetry was looked for, except any that an order of spins or orbitals brings, so the crystal may be unstable against one.", "The values with spin–orbit coupling rest on a further run, with no atom moved. All the others leave it out.", "The hull is built from a list of measured and predicted phases of these elements, in the same method. Most of those were relaxed by a learned potential and then loosely by DFT, which in a few left the potential's cell as it was.", "The formation energy is relative to hcp Mg and rhombohedral Sb."], "caution": "Some of these results are doubtful; see the notes after them.", "values": {"formation_energy_eV_per_atom": -0.441, "energy_above_hull_meV_per_atom": 52, "cohesive_energy_eV_per_atom": 2.65, "band_gap_eV": 0.29, "gap_is_direct": true, "least_direct_gap_eV": 0.29, "density_g_per_cm3": 3.87, "volume_Å3_per_atom": 27.18, "magnetic_order": "none", "formation_energy_with_spin_orbit_eV_per_atom": -0.44, "band_gap_with_spin_orbit_eV": 0.21, "least_direct_gap_with_spin_orbit_eV": 0.21, "dimensions_of_bonding": 3, "is_polar": false, "nearest_neighbours_Å": {"Mg–Sb": 2.83}, "neighbours": {"Mg": "4 Sb (2 at 2.83 and 2 at 2.94 Å) and 2 Mg at 3.36 Å", "Sb": "6 Mg (3 at 2.83 and 3 at 2.94 Å)"}, "lowest_mixture_of_other_formulas": [{"formula": "Mg5Sb3", "space_group": "Pnma", "share_of_atoms": 0.8, "formation_energy_eV_per_atom": -0.4, "structure_is_by_analogy": true}, {"formula": "MgSb", "space_group": "Pbca", "share_of_atoms": 0.2, "formation_energy_eV_per_atom": -0.366, "structure_is_by_analogy": true}], "energy_above_that_mixture_meV_per_atom": -47}, "measured": ["Measured on Mg3Sb2 (hexagonal, P-3m1): band gap 0.82 eV.", "Measured on Mg3Sb2 (α, P-3m1): band gap 0.82 eV (298 K).", "Measured on Mg3Sb2 (P-3m1): density 4.09 g/cm³.", "Measured on Mg3Sb2 (hexagonal, P-3m1): density 3.99 g/cm³ (298 K).", "Measured on Mg3Sb2 (α, P-3m1): density 4.088 g/cm³.", "Measured on Mg3Sb2 (P-3m1): formation enthalpy -68 kcal/mol, or -0.59 eV/atom.", "Measured on Mg3Sb2 (trigonal, P-3m1): formation enthalpy -313 kJ/mol (298 K).", "Measured on Mg3Sb2 (P-3m1): formation enthalpy -300.1 kJ/mol.", "Measured on Mg3Sb2 (P-3m1): volume 26.18 Å³/atom (diffraction)."], "structure": {"cell": {"a": 7.346, "c": 17.445}, "sites": [["Mg", "18e", 0.2639, 0, 0.25], ["Sb", "12c", 0, 0, 0.1236]], "relaxed_in": "r²SCAN+rVV10", "before_relaxation": {"source": "a calculated one from the Alexandria database", "space_group": "R-3c", "cell": {"a": 7.423, "c": 17.474}, "sites": [["Mg", "18e", 0.2598, 0, 0.25], ["Sb", "12c", 0, 0, 0.1204]]}}, "notes_on_the_results": {"notes": ["With a gap as narrow as this crystal's, r²SCAN+rVV10 can put the wrong valley lowest, as it does in Ge.", "The crystal lies 52 meV per atom above another structure of this formula, one from the Materials Project in space group Ia-3. That structure has a formation energy of −0.492 eV per atom and 29.2 Å³ per atom, and is listed with 40 atoms in its primitive cell. On its own mesh of k-points, that structure's gap is 1.6 eV in r²SCAN+rVV10.", "Another structure of this formula, a measured one (COD 1539534) in space group P-3m1, lies 45 meV per atom below the crystal.", "This formula's usual form at room temperature is the measured one in space group P-3m1, though that isn't the lowest in this calculation.", "No moments survive from a start with parallel spins.", "The band gap is direct, at Γ.", "Spin–orbit coupling changes the gap by at most a third, and on average narrows the direct gaps by under a third of the least one, so the bands are taken not to be inverted by it.", "In r²SCAN+rVV10, a gap as narrow as this crystal's is often half the real one, or less."], "on_the_method": {"known_error": "On compounds with a large volume per atom in our tests, it missed measured formation enthalpies by 0.06 eV per atom and volumes by 1.7% on average. Its competing phases and elements may have used any of our builds. Put on one zero, their energies agreed within 0.13 meV per atom in nine of ten, but about one magnetic run in fifty ended in another state."}}, "run_times": {"relaxation_and_ground_state": ["The learned potential PET-MAD, first guess at the structure, which DFT may not use (10 atoms): 13 s on 4 vCPUs (Intel Xeon).", "r²SCAN+rVV10 single point, 5 runs (10 atoms): from 8 s (50 k-points) to 16 s (50 k-points, spin-polarised) on 4 vCPUs (Intel Xeon), summing to 60 s.", "r²SCAN+rVV10 relaxation (10 atoms, 4×4×4 k-mesh, 4 steps): 15 s on 4 vCPUs (Intel Xeon).", "r²SCAN+rVV10 single point with band energies (10 atoms, 108 k-points, bands at 60 k-points): 5 s on 16 vCPUs (AMD EPYC).", "r²SCAN+rVV10 single point with band energies, 2 runs (10 atoms, 108 k-points, bands at 3 k-points): 8 to 10 s each on 4 vCPUs (Intel Xeon).", "r²SCAN+rVV10+SOC single point with band energies, 2 runs (10 atoms, 50 k-points): 5 s (bands at 10 k-points) and 8 s (with a search for the band edges over many further k-points) on 16 vCPUs (AMD EPYC).", "Together these used 12 vCPU-minutes."]}}